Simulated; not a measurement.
{"formula": "Cs2HfF6", "space_group": "P-3m1", "property": "Seebeck coefficient against doping and temperature", "of": {"carriers": "holes"}, "method": {"name": "Boltzmann equation at a constant relaxation time, on r²SCAN's bands with spin–orbit coupling", "program": "The DFT code and BoltzTraP2 26.3.1", "known_error": "In our only tests with gaps over 1 eV in r²SCAN, on three oxides and TiCoSb, whose gaps reach 2.2 eV, it fell short of all 14 measured coefficients, typically by a third."}, "notes": ["BoltzTraP2 interpolated the bands from 34 k-points that symmetry leaves distinct, and misses further points near the edges by about 2 meV.", "Each mass is that of one parabolic band with as many holes and the same conductivity or Seebeck coefficient.", "The values without an axis are for grains of all orientations side by side.", "While one sign of carrier conducts, the coefficient depends on how the relaxation time changes with energy, and not on its length. The second set of values has scattering in proportion to the density of states, which in doped crystals missed measurements by more, nearly always falling short, and sometimes had the wrong sign.", "Doping only moves the Fermi level in the static crystal's bands, which is crude at 10²¹ per cm³. Phonon drag and polarons are left out, and whether the crystal can be so doped or so heated isn't calculated.", "The remaining notes are on the crystal's structure and ground state.", "The gap of a halide in r²SCAN is typically 25 to 35% too narrow, by our tests."], "caution": "Some of these results are doubtful; see the notes after them.", "structure": {"cell": {"a": 6.382, "c": 4.982}, "sites": [["Cs", "2d", "1/3", "2/3", 0.3033], ["Hf", "1a", 0, 0, 0], ["F", "6i", 0.1514, 0.8486, 0.7778]], "relaxed_in": "r²SCAN", "starting_structure": "a measured one from the Crystallography Open Database"}, "values": {"net_doping_per_cm3": [1e+18, 1e+19, 1e+20, 1e+21], "seebeck_coefficient_microvolt_per_K": {"300 K": [834, 636, 439, 248], "600 K": [915, 717, 519, 321], "900 K": [952, 754, 555, 357]}, "seebeck_coefficient_with_scattering_by_density_of_states_microvolt_per_K": {"300 K": [741, 542, 345, 157], "600 K": [870, 672, 474, 280], "900 K": [935, 737, 538, 342]}, "seebeck_coefficient_by_axis_microvolt_per_K": {"a": {"300 K": [837, 639, 441, 246], "600 K": [895, 696, 498, 299], "900 K": [926, 728, 530, 331]}, "c": {"300 K": [829, 631, 434, 253], "600 K": [945, 747, 549, 353], "900 K": [982, 783, 585, 387]}}, "conductivity_over_relaxation_time_1e18_per_ohm_m_s": {"300 K": [0.0014, 0.014, 0.14, 1.3], "600 K": [0.00083, 0.0083, 0.082, 0.8], "900 K": [0.00064, 0.0064, 0.064, 0.63]}, "conductivity_over_relaxation_time_by_axis_1e18_per_ohm_m_s": {"a": {"300 K": [0.0014, 0.014, 0.14, 1.3], "600 K": [0.00074, 0.0074, 0.074, 0.71], "900 K": [0.00051, 0.0051, 0.051, 0.5]}, "c": {"300 K": [0.0015, 0.015, 0.15, 1.3], "600 K": [0.001, 0.01, 0.1, 0.98], "900 K": [0.0009, 0.009, 0.09, 0.89]}}, "fermi_level_below_the_valence_band_top_eV": {"300 K": [-0.2, -0.14, -0.08, -0.01], "600 K": [-0.45, -0.34, -0.22, -0.1], "900 K": [-0.73, -0.55, -0.37, -0.19]}, "conductivity_mass_in_electron_masses": {"300 K": [19, 19, 20, 22], "600 K": [34, 34, 34, 35], "900 K": [44, 44, 44, 45]}, "seebeck_mass_in_electron_masses": {"300 K": [14, 14, 14, 14], "600 K": [13, 13, 13, 13], "900 K": [12, 12, 12, 12]}, "highest_power_factor_over_relaxation_time_1e10_W_per_m_K2_s": {"300 K": 8.1, "600 K": 8.2, "900 K": 8.0}, "doping_at_that_power_factor_per_cm3": {"300 K": 1e+21, "600 K": 1e+21, "900 K": 1e+21}, "seebeck_coefficient_at_that_power_factor_microvolt_per_K": {"300 K": 248, "600 K": 321, "900 K": 357}, "gap_of_these_bands_eV": 8.21}, "ground_state": {"method": "r²SCAN", "program": "dft", "energy_above_hull_meV_per_atom": 0, "magnetic_order": "none"}, "notes_on_the_results": {"notes": ["The holes are so heavy that they may hop rather than move in bands, which the calculation assumes.", "The bands have a gap of 8.21 eV, against a gap of 8.27 eV without spin–orbit coupling.", "Within 0.3 eV of their top, the valence bands have maxima at Γ (one valley), at Γ (one valley, 0.04 eV lower), at Γ (one valley, 0.06 eV lower), at Γ (one valley, 0.09 eV lower) and further off at other points. Valleys with a barrier of under 15 meV between them count as one.", "The highest power factor is sought among the dopings of 10¹⁷ to 10²¹ per cm³ that give the coefficient the carriers' own sign, and leave the Fermi level within 0.5 eV of the gap. At 300, 600 and 900 K it is still rising at one of those limits.", "The remaining notes are on the crystal's structure and ground state.", "Learned potentials relaxed some other structures of this formula and put them higher, and DFT didn't calculate them, so one may still be lower."]}, "run_times": {"this_property": ["r²SCAN+SOC single point with band energies, 2 runs (9 atoms, 60 k-points): 7 s (bands at 27 k-points) and 13 s (bands at 31 k-points) on 16 vCPUs (AMD EPYC).", "BoltzTraP2, band interpolation and Boltzmann transport (9 atoms, 17 bands, 34 irreducible k-points): 6 s on 4 vCPUs (AMD EPYC).", "BoltzTraP2, band interpolation and search for valleys (9 atoms, 17 bands, 34 irreducible k-points): 3 s on 4 vCPUs (AMD EPYC).", "Together these used 5.9 vCPU-minutes."]}}